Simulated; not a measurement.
{"formula": "MgHf2Pd3", "space_group": "P-3m1", "property": "plasma frequency and Fermi velocity", "method": {"name": "r²SCAN", "program": "The DFT code and BoltzTraP2 26.3.1", "known_error": "In our tests on 28 metals, its plasma frequencies missed the measured ones by 13% in the median and were mostly too high, most of all in the magnets Fe and FeSn, at 1.7 and 2.6 times the measured."}, "notes": ["BoltzTraP2 interpolated the bands from 1791 irreducible k-points. The sums over the Fermi surface are at 300 K, without spin–orbit coupling. The plasma frequency is Drude's, unscreened. All electrons are taken to have one mean free path λ, which isn't calculated. Correlations that make electrons heavier are left out."], "values": {"plasma_frequency_eV": 4.1, "rms_fermi_velocity_1e5_m_per_s": 4.31, "resistivity_times_mean_free_path_1e-16_ohm_m2": 13.4, "lowest_plasma_frequency_eV": 4.01, "highest_plasma_frequency_eV": 4.15, "resistivity_times_mean_free_path_along_best_axis_1e-16_ohm_m2": 13.1, "resistivity_times_mean_free_path_along_worst_axis_1e-16_ohm_m2": 14.1}, "structure": {"cell": {"a": 4.629, "c": 11.347}, "sites": [["Mg", "2d", "1/3", "2/3", 0.1659], ["Hf", "1a", 0, 0, 0], ["Hf", "1b", 0, 0, 0.5], ["Hf", "2d", "1/3", "2/3", 0.6787], ["Pd", "2c", 0, 0, 0.2511], ["Pd", "2d", "1/3", "2/3", 0.4329], ["Pd", "2d", "1/3", "2/3", 0.9223]], "relaxed_in": "r²SCAN", "starting_structure": "a calculated one from the Alexandria database"}, "ground_state": {"method": "r²SCAN", "program": "dft", "energy_above_hull_meV_per_atom": 27, "magnetic_order": "none"}, "notes_on_the_results": {"notes": ["The plasma frequency is 4.15 eV in the ab plane and 4.01 along c, with a root mean square of 4.10. On their own k-mesh, these sums have 0.61 states per eV and atom at the Fermi level.", "The resistivity times λ is 13.1 × 10⁻¹⁶ Ω m² in the ab plane and 14.1 along c, with a harmonic mean of 13.4."]}, "run_times": {"this_property": ["r²SCAN single point with band energies (12 atoms, 243 k-points, bands at 50 k-points): 40 s on 4 vCPUs (Intel Xeon).", "r²SCAN single point with band energies, 9 runs (12 atoms, 243 k-points): from 13 s (bands at 303 k-points) to 78 s (bands at 320 k-points) on 16 vCPUs, summing to 4.7 min.", "BoltzTraP2, band interpolation and Boltzmann transport, 5 runs (12 atoms, 7 bands): from 3 s (50 irreducible k-points) to 17 s (1,791 irreducible k-points) on 4 vCPUs (AMD EPYC), summing to 36 s.", "Together these used 81 vCPU-minutes."]}}